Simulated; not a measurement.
{"formula": "NiCuAs", "space_group": "P4/nmm", "property": "band gap", "method": {"name": "HSE06, without phonons or spin–orbit coupling", "program": "dft", "known_error": "In our tests HSE06 closed several narrow gaps, of up to 0.3 eV, and an optical one of 0.75 eV. A zero can also be false where the real crystal has a lower symmetry."}, "values": {"band_gap_eV": 0.0}, "structure": {"origin_choice": 2, "cell": {"a": 3.738, "c": 5.693}, "sites": [["Ni", "2a", 0.75, 0.25, 0], ["Cu", "2c", 0.25, 0.25, 0.3093], ["As", "2c", 0.25, 0.25, 0.7332]], "relaxed_in": "r²SCAN", "starting_structure": "a calculated one from the Alexandria database"}, "ground_state": {"method": "r²SCAN", "program": "dft", "energy_above_hull_meV_per_atom": 67, "band_gap_eV": 0.0, "magnetic_order": "none"}, "run_times": {"this_property": ["HSE06 single point with band energies (6 atoms, 245 k-points, bands at 11 k-points): 20 s on 16 vCPUs (AMD EPYC)."]}}